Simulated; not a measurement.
{"formula": "BaGaSn2", "space_group": "P2_1/m", "property": "optical response and colour of a metal", "method": {"name": "r²SCAN", "program": "dft", "known_error": "In our tests on 21 metals, its reflectance near 633 nm missed the measured one by 4 percentage points in the median, but by 19 to 28 in copper, TiN and AuAl₂, and in an earlier test by 38 in VN."}, "notes": ["The spectrum is that of independent particles, without local fields or spin–orbit coupling. The free electrons' damping isn't calculated, but taken as 0.1 eV. The transitions between bands are smeared by 0.1 eV, and their lifetimes, which would smooth peaks and dips, are left out.", "A reflectance is a flat surface's at normal incidence, and the colour is that of its mirror reflection in daylight. They and ε are means over polarisations. The film is free-standing and has that mean ε, and the sunlight is AM1.5G. The sphere is far smaller than the wavelength, and a value for a range is a mean over photon energy. The dip is the lowest clear local minimum from 390 to 750 nm, and its place is only rough.", "The lowest plasmon is taken as the first energy at which ε₁ rises through zero with an ε₂ under 2, or under 5 if that zero is sharp. The strongest peak of energy loss can lie far higher. Over 8 eV ε₁ often grazes zero, so the plasmon can be many eV wide, and another zero could have counted. Its energy hasn't been tested against measurement.", "The remaining notes are on the crystal's structure and ground state.", "r²SCAN puts grey tin, the reference for Sn, about 0.1 eV per atom too far below white tin, the metal (against the real difference in Mehl et al., arXiv:2010.07168). So a metal's formation energy can be about 0.1 eV too high for each Sn atom, as our fit to measured intermetallics also finds, with a wide scatter. That changes its energy above the hull only where elemental Sn is a competing phase."], "structure": {"cell": {"a": 5.441, "b": 4.719, "c": 9.841, "beta": 105.42}, "sites": [["Ba", "2e", 0.0797, 0.25, 0.2131], ["Ga", "2e", 0.2979, 0.25, 0.6429], ["Sn", "2e", 0.5528, 0.25, 0.9224], ["Sn", "2e", 0.7404, 0.25, 0.5075]], "relaxed_in": "r²SCAN", "starting_structure": "a calculated one from the Alexandria database"}, "values": {"unscreened_plasma_energy_of_free_electrons_eV": 3.9, "least_unscreened_plasma_energy_over_polarisations_eV": 1.21, "polarisation_of_plasmon_and_onset": "in the direction in which the crystal conducts best", "lowest_plasmon_eV": 11.25, "interband_onset_eV": null, "reflectance_percent": {"450 nm": 57, "550 nm": 52, "633 nm": 50, "650 nm": 50}, "permittivity_at_633_nm": {"ε1": 8.5, "ε2": 22}, "dip_in_reflectance": {"wavelength_nm": 740, "reflectance_percent": 48}, "interband_ε2": {"0.5 eV": 26, "0.75 eV": 19, "1 eV": 18, "1.25 eV": 17, "1.5 eV": 17, "2 eV": 22, "3 eV": 18, "5 eV": 5.4}, "colour_CIELAB": {"L*": 77, "a*": 0, "b*": -4, "C*": 4}, "sunlight_absorbed_by_an_opaque_piece_percent": 45, "daylight_through_a_10_nm_film_percent": 19, "width_of_hyperbolic_range_eV": 0.72, "absorption_of_a_small_sphere_in_water_um2_per_um3": {"400 to 700 nm": 12, "700 to 1350 nm": 6.1}, "mean_interband_ε2_from_800_to_2500_nm": 19}, "ground_state": {"method": "r²SCAN", "program": "dft", "energy_above_hull_meV_per_atom": 37, "magnetic_order": "none"}, "notes_on_the_results": {"notes": ["The free electrons' plasma energy is 3.90 eV (5.4 along a, 3.8 along b and 1.2 perpendicular to the ab plane). The plasmon is given for light polarised in the direction in which the crystal conducts best. That polarisation's ε₁ first rises through zero at 1.61 eV, but with an ε₂ of 10 that is too damped to count as a plasmon. The lowest zero that is sharp, or has little loss, is the plasmon at 11.25 eV.", "Up to 8 eV, the mean ε₂ of the transitions between bands has a local peak of 23 at 2.5 eV. For light polarised in the direction in which the crystal conducts best, the ε₂ of the transitions between bands is already over 1 at 0.3 eV, the lowest energy that is looked at, so no onset is given. A clear window, in which it stays under 1 just above the plasmon, is looked for only where the plasmon lies under 5 eV.", "At 633 nm, by axis, ε is 3.5 + 13i at 3° from a, 11 + 23i along b and 11 + 31i nearly perpendicular to the ab plane. Depending on the polarisation, the reflectance runs from 42 to 57%, a contrast of 14 points by the unrounded values.", "The absorption of a small sphere of it in water has no strong, clear peak between 0.5 and 5 eV, but rises to 87 μm² per μm³ by 5 eV. The sphere's plasmon needs ε₁ near −3.5 and a small ε₂.", "From 0.41 eV to 1.13 eV the crystal is hyperbolic: ε₁ is negative for one polarisation and positive for another, and in both larger in size than ε₂. The loss matters least at 0.76 eV, where ε is −42 + 22i at 4° from a and 23 + 20i nearly perpendicular to the ab plane. Its lower end is set by the positive ε₁, and just beyond it ε is 24 + 25i perpendicular to the ab plane. Its upper end is set by the negative ε₁, and just beyond it ε is −14 + 14i along a."]}, "run_times": {"this_property": ["r²SCAN single point with independent-particle optics (8 atoms, 270 k-points, 135-point k-mesh for the optics, 128 bands, k·p interpolation between the k-points): 1.7 min on 4 vCPUs (AMD EPYC)."]}}